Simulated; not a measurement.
{"formula": "Zr3NiRu2Ga3", "space_group": "P-62m", "property": "electric field gradients and quadrupole couplings", "method": {"name": "r²SCAN", "program": "our DFT code", "known_error": "In our tests on 74 crystals, 83 quadrupole couplings of various elements lay typically 10% from the measured ones, and within 25% four times in five, though small ones can be far off."}, "notes": ["The gradients are for atoms at rest. Vzz is the tensor's principal value of largest size. A coupling is the size of eQVzz/h, for the isotope's tabulated quadrupole moment Q (Stone, IAEA, INDC(NDS)-0833, 2021).", "The gradient at Ni is less sure than the known error says. In our repeats of gradients over 0.3 × 10²¹ V/m² that passed our other checks, our DFT code's and VASP's sizes differed by over a quarter at 17 of 48 sites of Ni and 12 of 44 of Ir, against 4% of all others."], "caution": "Some of these results are doubtful; see the notes after them.", "values": {"sites": {"Zr": {"Vzz_1e21_V_per_m2": 4.78, "asymmetry": 0.4, "isotope": "91Zr", "quadrupole_coupling_size_MHz": 20.3, "highest_NQR_line_MHz": 5.92}, "Ni": {"Vzz_1e21_V_per_m2": 3.95, "asymmetry": 0.0, "isotope": "61Ni", "quadrupole_coupling_size_MHz": 15.5, "highest_NQR_line_MHz": 7.73}, "Ru": {"Vzz_1e21_V_per_m2": 9.85, "asymmetry": 0.0, "isotope": "101Ru", "quadrupole_coupling_size_MHz": 110, "highest_NQR_line_MHz": 32.9}, "Ga": {"Vzz_1e21_V_per_m2": 3.33, "asymmetry": 0.42, "Vzz_axis": "along c", "isotope": "69Ga", "quadrupole_coupling_size_MHz": 13.8, "highest_NQR_line_MHz": 7.08}}}, "structure": {"cell": {"a": 7.136, "c": 3.352}, "sites": [["Zr", "3f", 0.3992, 0, 0], ["Ni", "1a", 0, 0, 0], ["Ru", "2d", "1/3", "2/3", 0.5], ["Ga", "3g", 0.7448, 0, 0.5]], "relaxed_in": "r²SCAN", "starting_structure": "a calculated one from the Open Quantum Materials Database"}, "ground_state": {"method": "r²SCAN", "program": "our DFT code", "energy_above_hull_meV_per_atom": 35, "magnetic_order": "none"}, "notes_on_the_results": {"notes": ["By Löwdin's projections, Ga's p orbital along the axis of Vzz holds 0.78 electrons, and the two across it 0.83 each on average. These counts move charge from anions to cations, so they compare only between sites with like neighbours, and to about 0.03 electron. In our tests an imbalance of under 0.2 electron followed the gradient poorly.", "At Zr, Ni and Ru, a coarser mesh of k-points may change the gradient by up to a quarter, or by 0.04 × 10²¹ V/m² where it is small."]}, "run_times": {"this_property": ["Our DFT code, r²SCAN single point with electric field gradients (9 atoms, 3,456 k-points): 25 s on 16 vCPUs (AMD EPYC).", "Our DFT code, r²SCAN single point with electric field gradients (9 atoms, 1,539 k-points): 54 s on 4 vCPUs (AMD EPYC).", "Our DFT code, r²SCAN single point (9 atoms, 735 k-points): 38 s on 4 vCPUs (AMD EPYC).", "Together these used 13 vCPU-minutes."]}}